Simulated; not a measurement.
{"formula": "CuN3", "space_group": "I4_1/amd", "property": "the electronic and static permittivities, Born charges and optical vibrations at Γ", "method": {"name": "the dielectric response, starting from the crystal as relaxed in HSE06+D3", "program": "our DFT code", "run_in": "HSE06+D3", "as_run": ["Our DFT code calculated the response to a field and the vibrations at Γ by perturbation theory in HSE06+D3, for the relaxed crystal. The force constants come from a coarser k-mesh than usual, and are corrected by the change that r²SCAN shows between the two."], "by_quantity": ["birefringence: HSE06+D3, of the electrons alone, at long wavelengths; in size", "refractive index: HSE06+D3, of the electrons alone, at long wavelengths"], "in_general": "Perturbation theory gives the electronic permittivity and, except in most magnets, the Born charges. Where it can't take the ground state's functional, another stands in. Harmonic vibrations give the ions' part. Against measurements, r²SCAN's electronic permittivity was typically 5% off (HSE06's 2%), at worst 31% high or 66% low, and the top frequency 3%. Across 120 crystals, r²SCAN's static permittivity was typically 4% off below 20, and 21% above. Our DFT code gives the electrons' response and force constants. A repeat uses VASP. Our own scripts take slopes where runs give only forces or Berry phases, impose symmetry and sum rules, find the modes, and apply Gonze and Lee's formulas."}, "notes": ["Our DFT code calculated the response to a field and the vibrations at Γ by perturbation theory in HSE06+D3, for the relaxed crystal. The force constants come from a coarser k-mesh than usual, and are corrected by the change that r²SCAN shows between the two."], "caution": "Some of these results are doubtful; see the notes after them.", "structure": {"origin_choice": 2, "cell": {"a": 8.498, "c": 5.832}, "sites": [["Cu", "8c", 0, 0, 0], ["N", "8d", 0, 0, 0.5], ["N", "16h", 0, 0.0474, 0.6866]], "relaxed_in": "HSE06+D3", "starting_structure": "a measured one from the Crystallography Open Database"}, "values": {"electronic_permittivity": 4.05, "static_permittivity": null, "refractive_index": 2.013, "birefringence": 0.774, "lowest_optical_vibration_at_Γ_in_cm⁻¹": -87, "highest_vibration_at_Γ_without_the_longitudinal_shift_in_cm⁻¹": 2272, "highest_vibration_at_Γ_with_the_longitudinal_shift_in_cm⁻¹": 2376}, "notes_on_the_results": {"notes": ["Electronic permittivity ε∞, with the ions held: 2.96 in the plane of a and b and 6.23 along c, with a mean of 4.05. Well below the gap and above the vibrations, the mean gives a refractive index of 2.013, and the birefringence is 0.774, with the higher index for a field along c.", "Born charges in e, as means over directions: Cu +1.02 (principal values +0.43, +1.09 and +1.54), N1 +1.85 (principal values −0.12, −0.03 and +5.69), N2 −1.43 (principal values −3.42, −0.54 and −0.34).", "The static permittivity is too unsure to count as a result. A vibration at Γ is imaginary, at 87i cm⁻¹, so in HSE06+D3 the crystal would distort, unless zero-point motion or heat holds it. The ions' response holds only at a minimum. Moving the atoms along the vibration at 87i cm⁻¹ would lower the space group to I-42d. From the electrons and the real vibrations alone, the static permittivity would be 3.51 in the plane of a and b and 9.98 along c, with a mean of 5.67.", "Optical vibrations at Γ, without the longitudinal shift, run from 87i to 2272 cm⁻¹, and number 45. Other imaginary ones lie at 62i and 59i cm⁻¹. The lowest one's kinetic energy is 86% N and 14% Cu, and the highest one's 100% N. With the field that a long polar wave brings, the highest frequency in any direction is 2376 cm⁻¹.", "By site, the lowest vibration's kinetic energy is 63% N2, 23% N1 and 14% Cu."], "on_the_method": {"caveats": ["The static permittivity is too unsure to count as a result. A vibration at Γ is imaginary, at 87i cm⁻¹, so in HSE06+D3 the crystal would distort, unless zero-point motion or heat holds it.", "Other imaginary ones lie at 62i and 59i cm⁻¹."]}}, "run_times": {"this_calculation": ["Our DFT code, HSE06+D3 DFPT Γ-point phonons with their ground state (16 atoms, 3×3×3 k-mesh): 8.4 min on 16 vCPUs (AMD EPYC).", "Our DFT code, r²SCAN DFPT Γ-point phonons with their ground state, 2 runs (16 atoms): 65 s (3×3×3 k-mesh) and 3.2 min (96 k-points) on 16 vCPUs (AMD EPYC).", "Our DFT code, HSE06 single point (16 atoms, 3×3×3 k-mesh): 15 s on 16 vCPUs (AMD EPYC).", "Our DFT code, HSE06 DFPT permittivity and Born charges with their ground state (16 atoms, 3×3×3 k-mesh, 6×6×6 k-mesh for the field's response in a reduced basis, 2×2×2 k-mesh for the exact exchange in that response): 14 min on 16 vCPUs (AMD EPYC).", "Together these used 7.0 vCPU-hours."]}}